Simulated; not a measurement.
{"formula": "U2Co3Si", "space_group": "P6_3/mmc", "property": "orbital make-up of the electronic states", "method": {"name": "r²SCAN, with Löwdin's projections of the states", "program": "our DFT code", "known_error": "In our tests on 61 crystals, our DFT code and VASP agreed within 0.05 eV on a centre and 1 point on a share nine times in ten, but another choice of orbitals often changes a share by 10 to 60% of itself, and typically moves a centre by 0.1 eV, or by 0.3 for an early metal's d and 0.7 for a metal's p."}, "notes": ["Our DFT code projects the states on free atoms' orbitals, made orthogonal by Löwdin's method, and our own script averages over energy, so counts and shares are approximate.", "A shell's centre is the mean energy of the middle 80% of its filled states, over all its element's atoms, and its marks are the means around their 10% and 90% points. Its count includes its share of the bonds, so a formally empty shell has one too.", "Energies are from the Fermi level, and states are counted down to −12 eV, or −17 for U 6d and Si 3p. A shell may have gaps between its marks, so its centre is a mean and needn't be a level. Weight in a distant band can pull a mark far out, and the centre too.", "In reality the 5f states of U are much changed by spin–orbit coupling and by correlation, which are left out, so their figures are only a rough guide.", "Densities of states are of both spins, and are converged to about 5%, except beside narrow peaks and in dips. Those at the Fermi level are averaged over about 0.1 eV, so beside a steep edge they take in its tail.", "The rest of the states lies in shells that aren't named, such as most elements' outer s, or in no orbital, as between the atoms. Most metals' empty p shells aren't projected on, so their neighbours' counts and shares take in part of that weight.", "The d shell of U is wide enough to take in part of the neighbours' states, so its weight in the filled states and at the Fermi level can be too high.", "The remaining notes are on the crystal's structure and ground state.", "A partly filled 5f shell has several states in r²SCAN, and a calculation can end in one that is up to 0.1 eV per atom above the lowest, with another gap and another ranking of the magnetic orders. In our tests, r²SCAN's volumes for metals with moments on uranium ran from 4% too small to 7% too large.", "DFT can miss strong correlation in the 5f bands of uranium, so the real states at the Fermi level may be quite different.", "r²SCAN can give a metal moments that are too large, or that the real one lacks, and can choose the wrong order."], "caution": "The crystal's structure or ground state is in some doubt; see the notes after the results.", "structure": {"cell": {"a": 5.134, "c": 7.396}, "sites": [["U", "4f", "1/3", "2/3", 0.0737], ["Co", "6h", 0.8323, 0.6646, 0.25], ["Si", "2a", 0, 0, 0]], "relaxed_in": "r²SCAN", "starting_structure": "a calculated one from the Materials Project"}, "values": {"filled_shells": {"U 6d": {"electrons_per_atom": 3.1, "centre_eV": -3.03, "lower_mark_eV": -6.2, "upper_mark_eV": -0.8}, "U 5f": {"electrons_per_atom": 3.0, "centre_eV": -1.19, "lower_mark_eV": -3.0, "upper_mark_eV": -0.2}, "Co 3d": {"electrons_per_atom": 7.8, "centre_eV": -2.06, "lower_mark_eV": -3.7, "upper_mark_eV": -0.8}, "Si 3p": {"electrons_per_atom": 2.7, "centre_eV": -3.86, "lower_mark_eV": -6.0, "upper_mark_eV": -1.0}}, "states_at_the_fermi_level_per_eV_per_atom": 0.83, "mean_states_per_eV_per_atom_in_ranges_from_the_fermi_level": {"−1.5 to 0 eV": 1.49, "−0.3 to 0 eV": 0.87, "0 to 0.3 eV": 0.87, "0 to 1.5 eV": 1.83}, "shares_at_the_fermi_level_percent": {"U 5f": 58, "Co 3d": 23, "U 6d": 10, "Si 3p": 4, "the rest": 5}, "states_at_the_fermi_level_per_eV_per_atom_of_its_element": {"U 6d": 0.24, "U 5f": 1.45, "Co 3d": 0.39, "Si 3p": 0.18}}, "ground_state": {"method": "r²SCAN", "program": "our DFT code", "energy_above_hull_meV_per_atom": 0, "magnetic_order": "antiferromagnetic"}, "notes_on_the_results": {"notes": ["Within 1.5 eV of the Fermi level the density of states, per eV and atom and averaged over about 0.1 eV, is highest (2.72) at +1.45 eV. Within 1.5 eV of the Fermi level it is lowest (0.83) at the Fermi level.", "The remaining notes are on the crystal's structure and ground state.", "The ground state's moments on uranium are the spins alone, without the orbital moments that spin–orbit coupling brings. The real moments on uranium, and their order, may be quite different, and in many such metals they vanish.", "Against the structure on which the magnetic orders were first compared, the lowest one's relaxation strains the crystal by up to 1.0% and shifts atoms by up to 0.07 Å."]}, "run_times": {"this_property": ["Our DFT code, r²SCAN single point with density of states (12 atoms, 320 k-points, 2,025-point k-mesh for the density of states, spin-polarised): 94 s on 16 vCPUs (AMD EPYC)."]}}